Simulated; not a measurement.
{"formula": "KF", "space_group": "Fm-3m", "property": "relaxed structure and ground state", "method": {"name": "BEEF-vdW", "program": "VASP 6.6.1", "in_general": "The crystal is relaxed with density functional theory in VASP, a plane-wave PAW code, using BEEF-vdW, a nonlocal van der Waals functional that was trained on molecules, solids and surfaces, with spin. DFT starts from a learned potential's guess (PET-MAD or PET-OMat) where that lies near the starting structure, and from the starting structure too where the guess goes far. A few collinear magnetic orders are tried wherever a moment survives, and the relaxation keeps the starting symmetry unless such an order lowers it. All this is at 0 K, for perfectly ordered crystals, without zero-point energy, spin–orbit coupling or a Hubbard U. VASP gives the energies, forces and stresses, and our own optimiser moves the atoms and the cell, with the stress corrected for the finite cutoff."}, "values": {"volume_Å3_per_atom": 20.72, "density_g_per_cm3": 2.33, "formation_energy_eV_per_atom": -2.869, "band_gap_eV": 5.98, "least_direct_gap_eV": 5.98, "magnetic_order": "none"}, "structure": {"cell": {"a": 5.493}, "sites": [["K", "4a", 0, 0, 0], ["F", "4b", 0.5, 0.5, 0.5]], "relaxed_in": "BEEF-vdW", "starting_structure": "a measured one from the Crystallography Open Database", "before_relaxation": {"space_group": "Fm-3m", "cell": {"a": 5.347}, "sites": [["K", "4a", 0, 0, 0], ["F", "4b", 0.5, 0.5, 0.5]]}}, "measured": ["Measured at an unlisted temperature: a = 5.347 Å (Wyckoff, Crystal Structures, volume 1, 1963; COD 9008652). The relaxed volume is 8.4% larger."], "notes_on_the_results": {"notes": ["Relaxed KF: space group Fm-3m, 2 atoms in the primitive cell, 20.72 Å³ per atom, 2.33 g/cm³", "Neighbours: K has 6 F at 2.75 Å [KF₆ octahedron]. F has 6 K at 2.75 Å. The shortest K–K distance is 3.88 Å.", "Formation energy: −2.869 eV per atom, from bcc K (space group Im-3m) and F₂ molecules.", "Magnetism: no moments survive from a start with parallel spins.", "Band gap (BEEF-vdW): 5.98 eV, direct, at Γ."]}, "run_times": {"this_calculation": ["VASP, BEEF-vdW single point, 2 runs (2 atoms): 10 s (5×5×5 k-mesh, spin-polarised, light settings) and 11 s (8×8×8 k-mesh) on 16 vCPUs (AMD EPYC).", "The learned potential PET-OMat, finite-difference Hessian to precondition DFT's relaxation (2 atoms): 9 s on 4 vCPUs (AMD EPYC).", "VASP, BEEF-vdW relaxation (2 atoms, 5×5×5 k-mesh, 3 steps): 19 s on 16 vCPUs (AMD EPYC).", "VASP, BEEF-vdW single point with band energies (2 atoms, 6×6×6 k-mesh, bands at 70 k-points): 22 s on 16 vCPUs (Intel Xeon).", "Together these used 17 vCPU-minutes."]}}